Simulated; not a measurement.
{"formula": "Ga3AlO6", "space_group": "P-1", "property": "a calculation that gave no result", "of": {"calculation": "a search for hops corrected by DFT", "settings": {"ion": "O", "by": "vacancy", "directions": 1}}, "method": {"name": "a search for hops corrected by DFT, for the crystal as relaxed in r²SCAN", "program": "UPET 0.3.1, and the DFT code"}, "notes": ["The remaining notes are on the crystal's structure and ground state.", "The gap in r²SCAN is typically 20 to 30% too narrow, by our tests."], "structure": {"cell": {"a": 6.001, "b": 6.244, "c": 6.498, "alpha": 71.31, "beta": 62.51, "gamma": 76.06}, "sites": [["Ga", "2i", 0.0764, 0.3186, 0.1892], ["Ga", "2i", 0.1054, 0.1787, 0.7049], ["Ga", "2i", 0.401, 0.8149, 0.2957], ["Al", "2i", 0.4206, 0.6808, 0.8207], ["O", "2i", 0.0618, 0.6551, 0.0613], ["O", "2i", 0.1294, 0.9929, 0.248], ["O", "2i", 0.2335, 0.3286, 0.3884], ["O", "2i", 0.2851, 0.6709, 0.6145], ["O", "2i", 0.3706, 0.998, 0.7633], ["O", "2i", 0.4497, 0.352, 0.9365]], "relaxed_in": "r²SCAN", "starting_structure": "an ordered model of a disordered alloy, made by putting other elements into a structure from the Materials Project or the Crystallography Open Database and relaxing it with the learned potential PET-OMat"}, "ground_state": {"method": "r²SCAN", "program": "dft", "energy_above_hull_meV_per_atom": 3, "magnetic_order": "none"}, "notes_on_the_results": {"notes": ["No barrier is given for O by vacancies, since DFT moves the vacancy's atoms so far from the learned potential's places that it may be another one. The search ran in the learned potential PET-MAD, in a supercell of 80 atoms that repeats every 9.4 Å, with the crystal's lattice held. The vacancy is made by removing O²⁻, against a uniform background charge. As the potential relaxes it in this supercell, without DFT, the vacancy is lowest at O2. It is 0.12 eV higher at O5, 0.72 eV higher at O3, 0.79 eV higher at O4 and 1.01 eV higher at O1. In r²SCAN, O3 is the lowest, and O4 is 0.03 eV higher, O1 is 0.08 eV higher, O6 is 0.24 eV higher, O2 is 0.85 eV higher and O5 is 0.92 eV higher. As DFT relaxed O2, an atom moved 0.9 Å, so its energy may be another form's. As DFT relaxed O5, an atom moved 0.8 Å, so its energy may be another form's. As DFT relaxed O3, an atom moved 1.3 Å, so its energy may be another form's. As DFT relaxed O4, an atom moved 1.4 Å, so its energy may be another form's. As DFT relaxed O1, an atom moved 1.3 Å, so its energy may be another form's. As DFT relaxed O6, an atom moved 1.3 Å, so its energy may be another form's. Energies are counted from the vacancy's lowest form, and the potential's values, in the same supercell, are in brackets. Those come from structures that the potential relaxed and DFT didn't. The vacancy's hops calculated in r²SCAN are one from O3 to O4, of 2.88 Å along a, with its saddle at 1.30 eV (2.24); one from O3 to O4, of 3.12 Å along a, at 1.62 eV (2.55). The potential's own energies, on structures that it relaxed and DFT didn't, give 2.55 eV in this supercell. Taken as they stand, DFT's give a path along a at 1.62 eV. That figure fails a check, so it may be far off, and doesn't count as a value. The potential's own figures are also in doubt, since the vacancy's forms shift against each other by 0.61 eV between supercells of 80 and 320 atoms. Within one search, any second potential only recalculates the energies, with no atom moved, and its figures aren't given here."]}, "run_times": {"this_calculation": ["The learned potential PET-MAD, relaxations and nudged elastic bands for a vacancy's hops (79 atoms, at least 32 paths, minima and saddles relaxed again with 319 atoms): 58 min on 16 vCPUs (AMD EPYC).", "The learned potential PET-MAD, finite-difference Hessian to precondition DFT's steps, 8 runs (79 atoms): 66 to 75 s each on 4 vCPUs (AMD EPYC), summing to 9.4 min.", "r²SCAN single point, 65 runs (79 atoms, 1 k-point, charged cell): 15 to 24 s each on 4 vCPUs (AMD EPYC), summing to 19 min.", "Together these used 17 vCPU-hours."]}}